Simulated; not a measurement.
{"formula": "Ba2MgIn3Ge4", "space_group": "P-4m2", "property": "electric field gradients and quadrupole couplings", "method": {"name": "r²SCAN", "program": "dft", "known_error": "In our tests on 74 crystals, 83 quadrupole couplings of various elements lay typically 10% from the measured ones, and within 25% four times in five, though small ones can be far off."}, "notes": ["The gradients are for atoms at rest. Vzz is the tensor's principal value of largest size. A coupling is the size of eQVzz/h, for the isotope's tabulated quadrupole moment Q (Stone, IAEA, INDC(NDS)-0833, 2021). A site's number counts its element's sites in the structure's order.", "Spin–orbit coupling is left out, which can move the gradients at and beside In. In our tests it moved some heavy elements' by next to nothing, and Bi's in Bi₂Se₃ by over half."], "caution": "Some of these results are doubtful; see the notes after them.", "values": {"sites": {"Ba": {"Vzz_1e21_V_per_m2": -1.17, "asymmetry": 0.98, "isotope": "137Ba", "quadrupole_coupling_size_MHz": 6.67, "highest_NQR_line_MHz": 3.83}, "Mg": {"Vzz_1e21_V_per_m2": 0.1, "asymmetry": 0.0, "isotope": "25Mg", "quadrupole_coupling_size_MHz": 0.505, "highest_NQR_line_MHz": 0.151}, "In1": {"Vzz_1e21_V_per_m2": -6.72, "asymmetry": 0.0, "Vzz_axis": "along c", "isotope": "115In", "quadrupole_coupling_size_MHz": 125, "highest_NQR_line_MHz": 20.9}, "In2": {"Vzz_1e21_V_per_m2": -3.07, "asymmetry": 0.13, "Vzz_axis": "along c (towards a neighbouring Ge)", "isotope": "115In", "quadrupole_coupling_size_MHz": 57.2, "highest_NQR_line_MHz": 9.53}, "Ge1": {"Vzz_1e21_V_per_m2": -9.71, "asymmetry": 0.0, "isotope": "73Ge", "quadrupole_coupling_size_MHz": 46.0, "highest_NQR_line_MHz": 7.67}, "Ge2": {"Vzz_1e21_V_per_m2": -10.1, "asymmetry": 0.0, "isotope": "73Ge", "quadrupole_coupling_size_MHz": 48.0, "highest_NQR_line_MHz": 8.0}, "Ge3": {"Vzz_1e21_V_per_m2": -8.7, "asymmetry": 0.51, "isotope": "73Ge", "quadrupole_coupling_size_MHz": 41.2, "highest_NQR_line_MHz": 6.73}}}, "structure": {"cell": {"a": 4.996, "c": 10.641}, "sites": [["Ba", "2g", 0, 0.5, 0.2629], ["Mg", "1a", 0, 0, 0], ["In", "1b", 0.5, 0.5, 0], ["In", "2g", 0, 0.5, 0.6204], ["Ge", "1c", 0.5, 0.5, 0.5], ["Ge", "1d", 0, 0, 0.5], ["Ge", "2g", 0, 0.5, 0.8748]], "relaxed_in": "r²SCAN", "starting_structure": "a calculated one from the Alexandria database"}, "ground_state": {"method": "r²SCAN", "program": "dft", "energy_above_hull_meV_per_atom": 54, "magnetic_order": "none"}, "notes_on_the_results": {"notes": ["At In2, a coarser mesh of k-points changes the gradient by 6%.", "By Löwdin's projections, In1's p orbital along the axis of Vzz holds 0.71 electrons, and the two across it 0.65 each on average; In2's p orbital along the axis of Vzz holds 0.66 electrons, and the two across it 0.65 each on average. These counts move charge from anions to cations, so they compare only between sites with like neighbours, and to about 0.03 electron. In our tests an imbalance of under 0.2 electron followed the gradient poorly.", "At Ba, Mg, Ge1, Ge2 and Ge3, a coarser mesh of k-points may change the gradient by up to a quarter, or by 0.04 × 10²¹ V/m² where it is small.", "Where the asymmetry is near 1, Vzz's sign and axis say little."]}, "run_times": {"this_property": ["r²SCAN single point with electric field gradients, 2 runs (10 atoms): 18 s (726 k-points) and 26 s (1,440 k-points) on 16 vCPUs (AMD EPYC).", "r²SCAN single point (10 atoms, 384 k-points): 46 s on 4 vCPUs (AMD EPYC).", "Together these used 15 vCPU-minutes."]}}